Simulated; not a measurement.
{"formula": "Ag2Se2O7", "space_group": "C2/m", "property": "band gap", "method": {"name": "HSE06, without phonons or spin–orbit coupling, but for the values that name the coupling", "program": "dft", "known_error": "In our tests on 80 compounds of Cu or Ag, HSE06 missed the measured gap by 0.35 eV on average, and was usually too narrow."}, "notes": ["HSE06's band edges were sought on its k-mesh, at points where the ground state's bands lie at or near their edges, and where its own levels pointed to a narrower gap. So a place that symmetry doesn't fix is usually taken from those bands, and is only rough.", "Coordinates of k are in the reciprocal axes of the conventional cell."], "values": {"band_gap_eV": 1.96, "gap_type": "indirect", "valence_top_at": "near k = (0.27, 0, 0.35)", "conduction_bottom_at": "Γ", "least_direct_gap_eV": 2.45, "least_direct_gap_at": "Γ", "band_gap_with_spin_orbit_eV": 1.93}, "structure": {"cell": {"a": 7.295, "b": 9.28, "c": 4.999, "beta": 99.85}, "sites": [["Ag", "4g", 0, 0.2997, 0], ["Se", "4i", 0.2263, 0, 0.4151], ["O", "2c", 0, 0, 0.5], ["O", "4i", 0.3648, 0, 0.7075], ["O", "8j", 0.2344, 0.1472, 0.2394]], "relaxed_in": "r²SCAN", "starting_structure": "a calculated one from the Alexandria database"}, "ground_state": {"method": "r²SCAN", "program": "dft", "energy_above_hull_meV_per_atom": 57, "band_gap_eV": 0.72, "magnetic_order": "none"}, "notes_on_the_results": {"notes": ["The gap with spin–orbit coupling is HSE06's, less the 0.03 eV that the coupling takes from the gap in r²SCAN on this structure.", "The remaining notes are on the crystal's structure and ground state.", "Another structure of this formula, one built by analogy with a form of Ag₂S₂O₇, in space group P-1, lies 37 meV per atom below the crystal."]}, "run_times": {"this_property": ["HSE06 single point with band energies (11 atoms, 96 k-points, bands at 1 k-point): 22 s on 16 vCPUs (AMD EPYC).", "r²SCAN+SOC single point with band energies (11 atoms, 96 k-points, with a search for the band edges over many further k-points): 11 s on 16 vCPUs (AMD EPYC).", "Together these used 8.8 vCPU-minutes.", "Of these, the runs added for a study of the band edges with spin–orbit coupling (methods run: r²SCAN+SOC) used 2.9 vCPU-minutes.", "A calculation may also rest on runs that weren't added for it."]}}